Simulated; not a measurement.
{"formula": "Sc4C3", "space_group": "I-43d", "property": "point defect", "of": {"defect": "Mg on Sc's site"}, "method": {"name": "HSE06 supercell at one k-point, with the atoms held where r²SCAN left them after a search in PBEsol, and corrected for its size", "program": "VASP 6.6.1, with our DFT code for the band gap and the permittivities, and pydefect 0.10.1 for the correction", "known_error": "Only two deep acceptors' levels were checked, which were 0.06 and 0.13 eV deeper than measured."}, "notes": ["Charges from +1 to −1 were calculated, in a supercell of 56 atoms whose images lie 10.2 Å apart. There, at one mean-value k-point, away from Γ, VASP relaxed eight defect structures with PBEsol, and then, with r²SCAN, the best at each charge that the defect held. A relaxation stops, often at its first step in the second functional, once it is predicted to gain under 4 meV more in the first or 8 meV in the second, and that gain is counted. One that runs out of steps may have up to 50 meV left. The size correction (after Kumagai and Oba) uses a static permittivity of 52.", "Only the nearest neighbours are listed, so longer bonds may be left out.", "A shallow level's depth isn't the hybrid's own, since the model takes its mass and permittivity from the study in r²SCAN.", "The remaining notes are on the crystal's structure and ground state.", "In an intermetallic compound, boride, carbide or silicide of a transition metal, the gap in r²SCAN can be too wide as well as too narrow."], "caution": "Some of these results are doubtful; see the notes after them.", "structure": {"cell": {"a": 7.203}, "sites": [["Sc", "16c", 0.0491, 0.0491, 0.0491], ["C", "12a", 0.375, 0, 0.25]], "relaxed_in": "r²SCAN", "starting_structure": "a calculated one from the Materials Project"}, "values": {"host_band_gap_eV": 1.01, "stable_charges": [0, -1], "transition_levels": [{"charges": "0/-1", "above_valence_band_eV": 0.0, "below_conduction_band_eV": 1.01, "kind": "shallow acceptor"}]}, "ground_state": {"method": "r²SCAN", "program": "our DFT code", "energy_above_hull_meV_per_atom": 0, "magnetic_order": "none"}, "notes_on_the_results": {"notes": ["VASP then ran HSE06 on two of the defect's structures and on the perfect cell, with the atoms held. Those are the states that were stable in r²SCAN or might become so, and the hybrid hasn't tested any other charge. The valence-band top is the perfect cell's highest level, moved by r²SCAN's step from its k-point to the true top, and the gap of 1.0 eV is HSE06's by our DFT code.", "As the Fermi level rises through the gap, the defect's charge goes from 0 to −1. (0/−1) is shallow: no deeper state of its hole was found, and a hydrogen-like model with a calculated band mass of 0.27 free-electron masses binds it by under 0.01 eV. No positive state was found to be stable in the gap.", "Counting from the valence-band top, the study from r²SCAN's energies, in the same gap, has (0/−1) shallow, under 0.01 eV from the valence-band top by a hydrogen-like model.", "At a charge of −1, it has 3 C at 2.27 Å, where Sc had 3 C at 2.25 Å.", "In HSE06 some of the charge is in a band at a charge of 0, so that state is left out.", "These further numbers aren't settled. A state at a charge of 0 isn't counted, since some of the charge is in a band. If it is counted, then by HSE06's own states, at 0 and −1, (0/−1) lies 0.43 eV inside the valence band. The energy of so spread a hole depends on the cell. At its one k-point, the perfect crystal's highest filled level lies 0.66 eV below the valence-band top, and the hole gains up to 0.18 eV by exchange with itself."]}, "run_times": {"this_property": ["Our DFT code, r²SCAN single point (14 atoms, 4×4×4 k-mesh): 8 s on 4 vCPUs (AMD EPYC).", "Our DFT code, HSE06 single point with band energies (14 atoms, 5×5×5 k-mesh, bands at 2 k-points): 63 s on 16 vCPUs (AMD EPYC).", "Our DFT code, r²SCAN single point with band energies (14 atoms, 5×5×5 k-mesh, bands at 4 k-points): 8 s on 4 vCPUs (AMD EPYC).", "Our DFT code, r²SCAN DFPT Γ-point phonons, permittivity and Born charges with their ground state (14 atoms, 6×6×6 k-mesh, 10×10×10 k-mesh for the density and further k-points of its own for the field's response): 57 s on 16 vCPUs (AMD EPYC).", "pydefect, finite-size charge corrections, 8 runs: 2 s each on 4 vCPUs, summing to 16 s.", "Its runs, timed or not, include those on the perfect crystal, and the semilocal search for the defect's structures."]}}